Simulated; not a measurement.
{"formula": "Ni2Sn", "space_group": "P6_3/mmc", "property": "band gap", "method": {"name": "HSE06, without phonons or spin–orbit coupling", "program": "dft", "known_error": "In our tests HSE06 closed several narrow gaps, of up to 0.3 eV, and an optical one of 0.75 eV. A zero can also be false where the real crystal has a lower symmetry."}, "structure": {"cell": {"a": 4.245, "c": 5.227}, "sites": [["Ni", "2a", 0, 0, 0], ["Ni", "2c", "1/3", "2/3", 0.25], ["Sn", "2d", "1/3", "2/3", 0.75]], "relaxed_in": "r²SCAN", "starting_structure": "a calculated one from the Open Quantum Materials Database"}, "values": {"band_gap_eV": 0.0, "band_gap_with_spin_orbit_eV": null}, "ground_state": {"method": "r²SCAN", "program": "dft", "energy_above_hull_meV_per_atom": 84, "band_gap_eV": 0.0, "band_gap_with_spin_orbit_eV": 0.0, "magnetic_order": "none"}, "notes_on_the_results": {"notes": ["HSE06 with spin–orbit coupling wasn't run, since so plain a metal would have no gap with it either."]}, "run_times": {"this_property": ["HSE06 single point with band energies (6 atoms, 245 k-points, bands at 8 k-points): 24 s on 16 vCPUs (AMD EPYC)."]}}